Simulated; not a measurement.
{"formula": "C13H8BrN3O", "space_group": "P-1", "property": "electric field gradients and quadrupole couplings", "method": {"name": "r²SCAN+rVV10", "program": "dft", "known_error": "In our tests on 74 crystals, 83 quadrupole couplings of various elements lay typically 10% from the measured ones, and within 25% four times in five, though small ones can be far off."}, "notes": ["The gradients are for atoms at rest. Vzz is the tensor's principal value of largest size. A coupling is the size of eQVzz/h, for the isotope's tabulated quadrupole moment Q (Stone, IAEA, INDC(NDS)-0833, 2021). A site's number counts its element's sites in the structure's order.", "Our tests had no ²H, and no ¹⁴N in a molecule. Where water or a CH₃, NH₃ or NH₄ group turns, a measured coupling is an average, and can be far smaller.", "The remaining notes are on the crystal's structure and ground state.", "In a crystal of molecules, the gap in r²SCAN+rVV10 was typically 35 to 45% narrower than by G₀W₀ in our tests."], "caution": "Some of these results are doubtful; see the notes after them.", "structure": {"cell": {"a": 6.689, "b": 9.09, "c": 10.067, "alpha": 111.97, "beta": 93.15, "gamma": 98.72}, "sites": [["C", "2i", 0.036, 0.3146, 0.4261], ["C", "2i", 0.0459, 0.2746, 0.7817], ["C", "2i", 0.0422, 0.5876, 0.1887], ["C", "2i", 0.0657, 0.8704, 0.3215], ["C", "2i", 0.1021, 0.7339, 0.6969], ["C", "2i", 0.127, 0.1464, 0.1576], ["C", "2i", 0.233, 0.2725, 0.853], ["C", "2i", 0.2284, 0.2752, 0.4121], ["C", "2i", 0.2292, 0.5984, 0.2606], ["C", "2i", 0.2742, 0.1876, 0.2748], ["C", "2i", 0.3251, 0.7493, 0.3635], ["C", "2i", 0.3869, 0.2539, 0.9091], ["C", "2i", 0.3831, 0.3366, 0.5425], ["H", "2i", -0.0042, 0.3829, 0.5313], ["H", "2i", 0.0032, 0.9799, 0.3479], ["H", "2i", 0.0367, 0.5277, 0.8903], ["H", "2i", 0.1599, 0.0801, 0.0492], ["H", "2i", 0.2514, 0.7006, 0.6886], ["H", "2i", 0.3012, 0.4946, 0.2391], ["H", "2i", 0.4219, 0.1538, 0.2574], ["H", "2i", 0.4382, 0.1074, 0.4829], ["O", "2i", 0.4048, 0.4752, 0.6312], ["N", "2i", 0.0584, 0.8156, 0.8297], ["N", "2i", 0.2461, 0.8833, 0.391], ["N", "2i", 0.4961, 0.2254, 0.548], ["Br", "2i", 0.3934, 0.7814, 0.0055]], "relaxed_in": "r²SCAN+rVV10", "starting_structure": "a measured one from the Crystallography Open Database"}, "values": {"sites": {"C1": {"Vzz_1e21_V_per_m2": 3.15, "asymmetry": 0.09}, "C2": {"Vzz_1e21_V_per_m2": -1.75, "asymmetry": 0.86}, "C3": {"Vzz_1e21_V_per_m2": 3.64, "asymmetry": 0.15}, "C4": {"Vzz_1e21_V_per_m2": 2.96, "asymmetry": 0.6}, "C5": {"Vzz_1e21_V_per_m2": 3.23, "asymmetry": 0.64}, "C6": {"Vzz_1e21_V_per_m2": 3.2, "asymmetry": 0.63}, "C7": {"Vzz_1e21_V_per_m2": -1.64, "asymmetry": 0.14}, "C8": {"Vzz_1e21_V_per_m2": 3.02, "asymmetry": 0.42}, "C9": {"Vzz_1e21_V_per_m2": 2.55, "asymmetry": 0.49}, "C10": {"Vzz_1e21_V_per_m2": 2.93, "asymmetry": 0.12}, "C11": {"Vzz_1e21_V_per_m2": -2.33, "asymmetry": 0.53}, "C12": {"Vzz_1e21_V_per_m2": -0.35, "asymmetry": 0.97}, "C13": {"Vzz_1e21_V_per_m2": 3.15, "asymmetry": 0.64}, "H1": {"Vzz_1e21_V_per_m2": 2.85, "asymmetry": 0.05, "isotope": "2H", "quadrupole_coupling_size_MHz": 0.197, "highest_NQR_line_MHz": 0.15}, "H2": {"Vzz_1e21_V_per_m2": 2.79, "asymmetry": 0.07, "isotope": "2H", "quadrupole_coupling_size_MHz": 0.193, "highest_NQR_line_MHz": 0.148}, "H3": {"Vzz_1e21_V_per_m2": 2.84, "asymmetry": 0.04, "isotope": "2H", "quadrupole_coupling_size_MHz": 0.196, "highest_NQR_line_MHz": 0.149}, "H4": {"Vzz_1e21_V_per_m2": 2.74, "asymmetry": 0.08, "isotope": "2H", "quadrupole_coupling_size_MHz": 0.19, "highest_NQR_line_MHz": 0.146}, "H5": {"Vzz_1e21_V_per_m2": 2.74, "asymmetry": 0.08, "isotope": "2H", "quadrupole_coupling_size_MHz": 0.189, "highest_NQR_line_MHz": 0.146}, "H6": {"Vzz_1e21_V_per_m2": 2.85, "asymmetry": 0.05, "isotope": "2H", "quadrupole_coupling_size_MHz": 0.197, "highest_NQR_line_MHz": 0.15}, "H7": {"Vzz_1e21_V_per_m2": 2.88, "asymmetry": 0.06, "isotope": "2H", "quadrupole_coupling_size_MHz": 0.199, "highest_NQR_line_MHz": 0.152}, "H8": {"Vzz_1e21_V_per_m2": 2.95, "asymmetry": 0.23, "isotope": "2H", "quadrupole_coupling_size_MHz": 0.204, "highest_NQR_line_MHz": 0.165}, "O": {"Vzz_1e21_V_per_m2": -15.8, "asymmetry": 0.1, "isotope": "17O", "quadrupole_coupling_size_MHz": 9.77, "highest_NQR_line_MHz": 2.92}, "N1": {"Vzz_1e21_V_per_m2": -9.5, "asymmetry": 0.36, "isotope": "14N", "quadrupole_coupling_size_MHz": 4.7, "highest_NQR_line_MHz": 3.95}, "N2": {"Vzz_1e21_V_per_m2": -8.25, "asymmetry": 0.07, "isotope": "14N", "quadrupole_coupling_size_MHz": 4.08, "highest_NQR_line_MHz": 3.13}, "N3": {"Vzz_1e21_V_per_m2": -6.5, "asymmetry": 0.39, "isotope": "14N", "quadrupole_coupling_size_MHz": 3.21, "highest_NQR_line_MHz": 2.72}, "Br": {"Vzz_1e21_V_per_m2": 88.1, "asymmetry": 0.02, "Vzz_axis": "towards a neighbouring C", "isotope": "79Br", "quadrupole_coupling_size_MHz": 657, "highest_NQR_line_MHz": 329}}}, "ground_state": {"method": "r²SCAN+rVV10", "program": "dft", "energy_above_hull_meV_per_atom": 365, "magnetic_order": "none"}, "notes_on_the_results": {"notes": ["By Löwdin's projections, Br's p orbital along the axis of Vzz holds 1.09 electrons, and the two across it 1.90 each on average. These counts move charge from anions to cations, so they compare only between sites with like neighbours, and to about 0.03 electron. In our tests such counts followed large changes of a gradient, but not always those of about 10%.", "Where the asymmetry is near 1, Vzz's sign and axis say little."]}, "run_times": {"this_property": ["r²SCAN+rVV10 single point with electric field gradients (52 atoms, 80 k-points): 26 s on 16 vCPUs (AMD EPYC).", "r²SCAN+rVV10 single point (52 atoms, 80 k-points): 36 s on 16 vCPUs (AMD EPYC).", "Together these used 17 vCPU-minutes."]}}